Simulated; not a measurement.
{"formula": "Ni3Be2Si2", "space_group": "R3m", "property": "electric field gradients and quadrupole couplings", "method": {"name": "r²SCAN", "program": "our DFT code", "known_error": "In our tests on 74 crystals, 83 quadrupole couplings of various elements lay typically 10% from the measured ones, and within 25% four times in five, though small ones can be far off."}, "notes": ["The gradients are for atoms at rest. Vzz is the tensor's principal value of largest size. A coupling is the size of eQVzz/h, for the isotope's tabulated quadrupole moment Q (Stone, IAEA, INDC(NDS)-0833, 2021). A site's number counts its element's sites in the structure's order."], "caution": "Some of these results are doubtful; see the notes after them.", "structure": {"cell": {"a": 3.762, "c": 18.05}, "sites": [["Ni", "3a", 0, 0, 0], ["Ni", "3a", 0, 0, 0.2539], ["Ni", "3a", 0, 0, 0.5074], ["Be", "3a", 0, 0, 0.1235], ["Be", "3a", 0, 0, 0.6394], ["Si", "3a", 0, 0, 0.3836], ["Si", "3a", 0, 0, 0.8705]], "relaxed_in": "r²SCAN", "starting_structure": "a calculated one from the Open Quantum Materials Database"}, "values": {"sites": {"Ni1": {"Vzz_1e21_V_per_m2": 1.09, "asymmetry": 0.0, "isotope": "61Ni", "quadrupole_coupling_size_MHz": 4.27, "highest_NQR_line_MHz": 2.13}, "Ni2": {"Vzz_1e21_V_per_m2": 1.67, "asymmetry": 0.0, "isotope": "61Ni", "quadrupole_coupling_size_MHz": 6.56, "highest_NQR_line_MHz": 3.28}, "Ni3": {"Vzz_1e21_V_per_m2": -0.87, "asymmetry": 0.0, "isotope": "61Ni", "quadrupole_coupling_size_MHz": 3.41, "highest_NQR_line_MHz": 1.7}, "Be1": {"Vzz_1e21_V_per_m2": -0.25, "asymmetry": 0.0, "Vzz_axis": "along c (towards a neighbouring Ni)", "isotope": "9Be", "quadrupole_coupling_size_MHz": 0.316, "highest_NQR_line_MHz": 0.158}, "Be2": {"Vzz_1e21_V_per_m2": 0.34, "asymmetry": 0.0, "Vzz_axis": "along c (towards a neighbouring Ni)", "isotope": "9Be", "quadrupole_coupling_size_MHz": 0.437, "highest_NQR_line_MHz": 0.219}, "Si1": {"Vzz_1e21_V_per_m2": -2.66, "asymmetry": 0.0}, "Si2": {"Vzz_1e21_V_per_m2": 3.2, "asymmetry": 0.0}}}, "ground_state": {"method": "r²SCAN", "program": "our DFT code", "energy_above_hull_meV_per_atom": 15, "magnetic_order": "none"}, "notes_on_the_results": {"notes": ["The gradient at Ni1, Ni2 and Ni3 is less sure than the known error says. In our repeats of gradients over 0.3 × 10²¹ V/m² that passed our other checks, our DFT code's and VASP's sizes differed by over a quarter at 17 of 48 sites of Ni and 12 of 44 of Ir, against 4% of all others.", "At Ni1, Ni2, Ni3, Si1 and Si2, a coarser mesh of k-points may change the gradient by up to a quarter, or by 0.04 × 10²¹ V/m² where it is small."]}, "run_times": {"this_property": ["Our DFT code, r²SCAN single point with electric field gradients (7 atoms, 5,324 k-points): 29 s on 16 vCPUs (Intel Xeon).", "Our DFT code, r²SCAN single point with electric field gradients (7 atoms, 2,916 k-points): 80 s on 4 vCPUs (Intel Xeon).", "Together these used 13 vCPU-minutes."]}}